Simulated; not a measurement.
{"formula": "HfTi2", "space_group": "P6/mmm", "property": "altermagnetism and spin splitting", "method": {"name": "r²SCAN", "program": "dft", "known_error": "Its classing of a given order agreed with a second analysis for all 137 antiferromagnets in our tests, so it is as sure as the calculated order and structure."}, "notes": ["In the calculated order, spins are opposed in all of the Ti–Ti pairs at 2.74 Å and in none at 2.95 Å. The real crystal's pattern can be another.", "The values leave out spin–orbit coupling."], "caution": "The crystal's structure or ground state is in some doubt; see the notes after the results.", "structure": {"cell": {"a": 4.738, "c": 2.954}, "sites": [["Hf", "1a", 0, 0, 0], ["Ti", "2d", "1/3", "2/3", 0.5]], "relaxed_in": "r²SCAN", "starting_structure": "a calculated one, made by putting other elements into a structure from the Materials Project or the Crystallography Open Database and relaxing it with the learned potential PET-OMat"}, "values": {"is_altermagnet": false, "largest_spin_moment_within_a_sphere_μB": 0.71}, "ground_state": {"method": "r²SCAN", "program": "dft", "energy_above_hull_meV_per_atom": 0, "magnetic_order": "antiferromagnetic"}, "notes_on_the_results": {"notes": ["It isn't an altermagnet, since an inversion takes one spin's atoms to the other's, which makes the two spins' bands the same at every k-point. None of the orders that were searched is one.", "The remaining notes are on the crystal's structure and ground state.", "Only some starts reach its moments, and DFT often gives such a metal moments that the real one lacks, so this one's may not be real."]}}